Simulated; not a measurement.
{"formula": "PdAu", "space_group": "P2/m", "property": "orbital make-up of the electronic states", "method": {"name": "r²SCAN, with Löwdin's projections of the states", "program": "our DFT code", "known_error": "In our tests on 61 crystals, our DFT code and VASP agreed within 0.05 eV on a centre and 1 point on a share nine times in ten, but another choice of orbitals often changes a share by 10 to 60% of itself, and typically moves a centre by 0.1 eV, or by 0.3 for an early metal's d and 0.7 for a metal's p."}, "notes": ["Our DFT code projects the states on free atoms' orbitals, made orthogonal by Löwdin's method, and our own script averages over energy, so counts and shares are approximate.", "A shell's centre is the mean energy of the middle 80% of its filled states, over all its element's atoms, and its marks are the means around their 10% and 90% points. Its count includes its share of the bonds, so a formally empty shell has one too.", "Energies are from the Fermi level, and states are counted down to −12 eV. A shell may have gaps between its marks, so its centre is a mean and needn't be a level. Weight in a distant band can pull a mark far out, and the centre too.", "Densities of states are of both spins, and are converged to about 5%, except beside narrow peaks and in dips. Those at the Fermi level are averaged over about 0.1 eV, so beside a steep edge they take in its tail.", "The rest of the states lies in shells that aren't named, such as most elements' outer s, or in no orbital, as between the atoms. Most metals' empty p shells aren't projected on, so their neighbours' counts and shares take in part of that weight.", "These states are calculated without spin–orbit coupling, which would split Au 5d."], "caution": "The crystal's structure or ground state is in some doubt; see the notes after the results.", "values": {"filled_shells": {"Pd 4d": {"electrons_per_atom": 9.4, "centre_eV": -1.99, "lower_mark_eV": -4.7, "upper_mark_eV": -0.4}, "Au 5d": {"electrons_per_atom": 9.7, "centre_eV": -3.87, "lower_mark_eV": -5.5, "upper_mark_eV": -1.3}}, "states_at_the_fermi_level_per_eV_per_atom": 0.6, "mean_states_per_eV_per_atom_in_ranges_from_the_fermi_level": {"−1.5 to 0 eV": 1.82, "−0.3 to 0 eV": 1.06, "0 to 0.3 eV": 0.37, "0 to 1.5 eV": 0.29}, "shares_at_the_fermi_level_percent": {"Pd 4d": 73, "Au 5d": 12, "the rest": 15}, "states_at_the_fermi_level_per_eV_per_atom_of_its_element": {"Pd 4d": 0.88, "Au 5d": 0.15}}, "structure": {"cell": {"a": 4.879, "b": 2.83, "c": 7.26, "beta": 103.97}, "sites": [["Pd", "1a", 0, 0, 0], ["Pd", "2m", 0.2323, 0, 0.6673], ["Au", "1e", 0.5, 0.5, 0], ["Au", "2n", 0.2644, 0.5, 0.3332]], "relaxed_in": "r²SCAN", "starting_structure": "a calculated one from the Open Quantum Materials Database"}, "ground_state": {"method": "r²SCAN", "program": "our DFT code", "energy_above_hull_meV_per_atom": 24, "magnetic_order": "none"}, "notes_on_the_results": {"notes": ["Within 1.5 eV of the Fermi level the density of states, per eV and atom and averaged over about 0.1 eV, is highest (2.33) at −1.00 eV. Within 1.5 eV of the Fermi level it is lowest (0.25) at +0.45 eV.", "The remaining notes are on the crystal's structure and ground state.", "The crystal lies 24 meV per atom above another structure of this formula, one from our own calculations in space group I4_1/amd."]}, "run_times": {"this_property": ["Our DFT code, r²SCAN single point with density of states (6 atoms, 520 k-points, 3,220-point k-mesh for the density of states): 14 s on 16 vCPUs (AMD EPYC)."]}}